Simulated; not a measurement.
{"formula": "Ti4Pt2Cu3", "space_group": "P-3m1", "property": "plasma frequency and Fermi velocity", "method": {"name": "r²SCAN", "program": "The DFT code and BoltzTraP2 26.3.1", "known_error": "In our tests on 28 metals, its plasma frequencies missed the measured ones by 13% in the median and were mostly too high, most of all in the magnets Fe and FeSn, at 1.7 and 2.6 times the measured."}, "notes": ["BoltzTraP2 interpolated the bands from 1530 irreducible k-points. The sums over the Fermi surface are at 300 K, without spin–orbit coupling, averaged over magnetic domains. The plasma frequency is Drude's, unscreened. All electrons are taken to have one mean free path λ, which isn't calculated. Correlations that make electrons heavier are left out.", "These are the figures of the magnetic order that is given, and can change much with that order.", "The remaining notes are on the crystal's structure and ground state.", "r²SCAN can give a metal moments that are too large, or that the real one lacks, and can choose the wrong order."], "values": {"plasma_frequency_eV": 2.82, "rms_fermi_velocity_1e5_m_per_s": 2.41, "resistivity_times_mean_free_path_1e-16_ohm_m2": 16.5, "lowest_plasma_frequency_eV": 2.02, "highest_plasma_frequency_eV": 3.14, "resistivity_times_mean_free_path_along_best_axis_1e-16_ohm_m2": 13.8, "resistivity_times_mean_free_path_along_worst_axis_1e-16_ohm_m2": 26.9}, "structure": {"cell": {"a": 4.32, "c": 8.328}, "sites": [["Ti", "2c", 0, 0, 0.3499], ["Ti", "2d", "1/3", "2/3", 0.1239], ["Pt", "2d", "1/3", "2/3", 0.8175], ["Cu", "1a", 0, 0, 0], ["Cu", "2d", "1/3", "2/3", 0.4957]], "relaxed_in": "r²SCAN", "starting_structure": "a calculated one from the Alexandria database"}, "ground_state": {"method": "r²SCAN", "program": "dft", "energy_above_hull_meV_per_atom": 88, "magnetic_order": "antiferromagnetic"}, "notes_on_the_results": {"notes": ["The plasma frequency is 3.14 eV in the ab plane and 2.02 along c, with a root mean square of 2.82. On their own k-mesh, these sums have 0.78 states per eV and atom at the Fermi level.", "The resistivity times λ is 13.8 × 10⁻¹⁶ Ω m² in the ab plane and 26.9 along c, with a harmonic mean of 16.5."]}, "run_times": {"this_property": ["r²SCAN single point with band energies, 12 runs (18 atoms, 432 k-points, spin-polarised): from 63 s (bands at 88 k-points) to 2.6 min (bands at 288 k-points) on 16 vCPUs, summing to 19 min.", "BoltzTraP2, band interpolation and Boltzmann transport, 4 runs (18 atoms, 24 bands): from 5 s (88 irreducible k-points) to 14 s (1,530 irreducible k-points) on 4 vCPUs (Intel Xeon), summing to 30 s.", "Together these used 5.0 vCPU-hours."]}}